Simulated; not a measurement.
{"formula": "Cs3Sn2I4Cl3", "space_group": "Imm2", "property": "relaxed structure and formation energy", "method": {"name": "r²SCAN+rVV10", "program": "our DFT code"}, "notes": ["A learned potential took the relaxation's first steps, and DFT finished it. No distortion of lower symmetry was looked for, except any that an order of spins or orbitals brings, so the crystal may be unstable against one.", "The values with spin–orbit coupling rest on a further run, with no atom moved. All the others leave it out. In our tests on six compounds, our DFT code and VASP differed by 0.01 eV per atom on average in the coupling's effect on the formation energy.", "The hull is built from a list of measured and predicted phases of these elements, in the same method. Most of those were relaxed by a learned potential and then loosely by DFT, which in a few left the potential's cell as it was.", "A label such as Cs1 counts that element's sites, in the structure's order.", "The formation energy is relative to bcc Cs, grey Sn, solid I₂ and Cl₂ molecules.", "Our list of phases has no other structure of this formula, so none was compared.", "With spin–orbit coupling a gap in r²SCAN+rVV10 is usually too narrow, so it needn't be nearer the real one than the gap without."], "caution": "Some of these results are doubtful; see the notes after them.", "values": {"formation_energy_eV_per_atom": -1.434, "energy_above_hull_meV_per_atom": 35, "cohesive_energy_eV_per_atom": 3.02, "band_gap_eV": 0.91, "gap_is_direct": true, "least_direct_gap_eV": 0.91, "density_g_per_cm3": 4.02, "volume_Å3_per_atom": 43.03, "magnetic_order": "none", "formation_energy_with_spin_orbit_eV_per_atom": -1.422, "band_gap_with_spin_orbit_eV": 0.8, "least_direct_gap_with_spin_orbit_eV": 0.8, "dimensions_of_bonding": 3, "is_polar": true, "nearest_neighbours_Å": {"Sn–Cl": 2.78, "Sn–I": 3.06, "Cs–Cl": 3.58, "Cs–I": 3.79}, "neighbours": {"Cs1": "4 Cl (2 at 3.58 and 2 at 3.63 Å) and 4 I at 3.91 Å", "Cs2": "7 I (1 at 3.79, 2 at 3.88 and 4 at 4.19 Å) and 2 Cl at 3.88 and 4.03 Å", "Sn": "3 Cl (2 at 2.78 and 1 at 2.83 Å) and 3 I (1 at 3.06, 1 at 3.11 and 1 at 3.13 Å) [SnCl₃I₃ octahedron, angles 86 to 94°]", "I1": "1 Sn at 3.13 Å and 5 Cs (1 at 3.79 and 4 at 4.19 Å)", "I2": "2 Sn at 3.06 and 3.11 Å (173° apart) and 4 Cs (2 at 3.88 and 2 at 3.91 Å)", "Cl1": "2 Sn at 2.83 Å (178° apart) and 2 Cs at 3.58 Å", "Cl2": "2 Sn at 2.78 Å (177° apart) and 3 Cs (1 at 3.63, 1 at 3.88 and 1 at 4.03 Å)"}, "lowest_mixture_of_other_formulas": [{"formula": "Cs2SnI2Cl2", "space_group": "I4/mmm", "share_of_atoms": 0.583, "formation_energy_eV_per_atom": -1.599, "structure_is_from": "OQMD"}, {"formula": "CsSnI3", "space_group": "Pnma", "share_of_atoms": 0.278, "formation_energy_eV_per_atom": -1.071, "structure_is_from": "the Materials Project"}, {"formula": "CsSnCl3", "space_group": "P2_1/c", "share_of_atoms": 0.139, "formation_energy_eV_per_atom": -1.724, "structure_is_from": "the Materials Project"}], "energy_above_that_mixture_meV_per_atom": 35}, "structure": {"cell": {"a": 5.552, "b": 30.198, "c": 6.16}, "sites": [["Cs", "2a", 0, 0, 0], ["Cs", "4d", 0, 0.1771, 0.122], ["Sn", "4d", 0, 0.4064, 0.1253], ["I", "4d", 0, 0.3027, 0.1228], ["I", "4d", 0, 0.4125, 0.6287], ["Cl", "2b", 0, 0.5, 0.1338], ["Cl", "4d", 0, 0.0948, 0.6373]], "relaxed_in": "r²SCAN+rVV10", "before_relaxation": {"source": "a calculated one from the Alexandria database", "space_group": "Imm2", "cell": {"a": 5.659, "b": 30.889, "c": 6.317}, "sites": [["Cs", "2a", 0, 0, 0], ["Cs", "4d", 0, 0.1782, 0.1234], ["Sn", "4d", 0, 0.4067, 0.1349], ["I", "4d", 0, 0.3044, 0.131], ["I", "4d", 0, 0.411, 0.6393], ["Cl", "2b", 0, 0.5, 0.1506], ["Cl", "4d", 0, 0.0952, 0.6556]]}}, "notes_on_the_results": {"notes": ["Through its 3 I and 3 Cl, Sn shares corners with 5 Sn (Sn–Cl/I–Sn 173 to 178°). That count leaves out Cs.", "No moments survive from a start with parallel spins.", "The band gap is direct, at the zone-boundary point k = (0.5, 0, 0.5). Here k is in the reciprocal axes of the conventional cell.", "At its size, the gap in r²SCAN+rVV10 is typically 20 to 40% too narrow, by our tests, and can be under half the real one."], "on_the_method": {"known_error": "On compounds with a large volume per atom in our tests, it missed measured formation enthalpies by 0.06 eV per atom and volumes by 1.7% on average. Its competing phases and elements may have used any of our builds. Put on one zero, their energies agreed within 0.13 meV per atom in nine of ten, but about one magnetic run in fifty ended in another state."}}, "run_times": {"relaxation_and_ground_state": ["The learned potential PET-MAD, first guess at the structure, which DFT may not use (12 atoms): 14 s on 4 vCPUs (AMD EPYC).", "Our DFT code, r²SCAN+rVV10 single point, 2 runs (12 atoms): 19 s (24 k-points) and 23 s (25 k-points, spin-polarised) on 4 vCPUs (Intel Xeon).", "Our DFT code, r²SCAN+rVV10 relaxation, 2 runs (12 atoms): 14 s (25 k-points, 7 steps) and 18 s (80 k-points, 6 steps) on 16 vCPUs (Intel Xeon).", "Our DFT code, r²SCAN+rVV10 single point with band energies (12 atoms, 25 k-points, bands at 42 k-points): 14 s on 16 vCPUs (Intel Xeon).", "Our DFT code, r²SCAN+rVV10 single point with band energies, 2 runs (12 atoms, 25 k-points): 16 s (bands at 8 k-points) and 20 s (bands at 10 k-points) on 4 vCPUs (Intel Xeon).", "Our DFT code, r²SCAN+rVV10+SOC single point with band energies, 2 runs (12 atoms, 24 k-points): 21 s (bands at 10 k-points) and 36 s (with a search for the band edges over many further k-points) on 16 vCPUs (Intel Xeon).", "Together these used 34 vCPU-minutes."]}}